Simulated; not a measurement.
{"property": "formation energy and charge levels of a defect in a 2D semiconductor or insulator", "host": "monolayer MoS₂ (2H)", "formula": "MoS2", "defect": "N on a site of S beside N on a site of S across the layer", "symbol": "N_S–N_S(across)", "series": ["Atoms on a site of S, beside another of the same across the layer, in monolayer MoS₂, with what is put in changing", "Monolayers with N on the site of an anion beside N on the site of an anion across the layer, with the host changing"], "method": "Plane-wave PAW DFT in our DFT code, on a free-standing monolayer that repeats only in its plane, with no symmetry and no vibrations. r²SCAN+rVV10 made 69 rough relaxations in a cell of 48 sites at one k-point, from different sites, remade bonds, random moves and net spins, and from the lowest neutral shapes among 120 relaxations in the learned potential PET-MAD and in another. r²SCAN+rVV10 relaxed the lowest few at each charge in the main cell of 108 sites at Γ, and HSE06, which has no dispersion here, relaxed the lowest few of those, and each charge's shape at the next. r²SCAN+rVV10 also tried HSE06's lowest. rev-vdW-DF2 relaxed only r²SCAN+rVV10's lowest, or failing that HSE06's. Each of these three functionals has its own lattice, which is held. Forces were brought under 0.025 eV/Å. The charges from −2 to +2 were tried. The screened hybrid is a single point on HSE06's structure. It is r²SCAN with a share of exact exchange that follows the sheet's calculated screening, from 6% at short range to 100% at long range. Spin–orbit coupling is only in the values that name it, which are single points with any moment along the normal. Each listed charge's lowest state in the main cell was tested by our DFT code's search for lower electronic states. A charged cell is corrected to a lone defect by our own form of the dielectric-slab correction (after Komsa and others, Phys. Rev. X 4, 031044), with r²SCAN+rVV10's static polarisabilities and the far atoms' potentials.", "lab_check_and_known_error": "This kind missed its lab check for levels, sites and ionisation energies, and passed it for the type of doping. The levels were measured by tunnelling in Mo and W dichalcogenides on substrates, while these sheets are free, and are themselves uncertain by 0.1 to 0.35 eV. With spin–orbit shifts added, HSE06's one-electron levels missed 21 measured depths by 0.30 eV on average (14% of the gap, against a mark of 10%), mostly by being shallower, and ordered 87% of clearly different pairs rightly. Its charge transition levels missed 12 by 0.29 eV (15%), the screened hybrid's by 0.27 (14%), and both ordered only 55% rightly. HSE06 had the measured type of doping in 24 of 26 cases, and the site, shape or spin in 10 of 14, some of them measured on thicker crystals, and two hosts' ionisation energies missed by 3% on average. Before doubtful measurements were set aside those were 25 of 29, 10 of 15 and, for three hosts, 6%. No formation energy was checked against a measurement. In r²SCAN+rVV10, and mostly in Mo and W dichalcogenides, a cell about twice as large moved formation energies and levels by 0.02 eV on average (under 1% of the mean energy or gap), though a shallow carrier's can move by 0.2. In that functional VASP repeated 49 formation energies to 0.02 eV on average (0.7% of their mean size), and 99 levels to under 0.01 eV (0.3% of the gap). In 59 cases from across this kind, a search with three times the starts found an HSE06 state that was over 0.1 eV lower (4% of a typical gap) at 10 of 195 charges, by up to 0.85 eV, though at none in a Mo or W dichalcogenide.", "definitions": "A defect counts as named while its guests stay near their sites and no other atom leaves its own by most of a bond. Other defects of the same atoms, such as swaps, weren't searched in full. Charge transition levels are thermodynamic, between the lowest shapes and spins found at each charge, and include the weakly screened energy of charging a sheet in vacuum. Of the band gaps, only the screened hybrid's and G₀W₀'s have that energy too, so a level just beyond another method's edge (a negative depth) can be inside a free sheet's gap. The screened hybrid's depths can be a few tenths of an eV too large, as its gap is mostly wider than G₀W₀'s and lacks spin–orbit coupling. A substrate or a dielectric would narrow the gap, and make donors and acceptors shallower. A carrier spreads over the cell if its mean weight on the outer half of the atoms is over 60% of that on all. A charge that is only such a carrier isn't counted, and a method that doesn't hold a charge has no value for its levels. A defect that is positive at mid-gap acts as a donor, and one that is negative as an acceptor, while a neutral one may still be a deep trap. There two charges are given where a level lies within 0.1 eV, and a neutral defect's spread carrier counts as given up. The screening length is 2π times the in-plane polarisability. One-electron levels are Kohn–Sham eigenvalues above that method's valence band, aligned by the far atoms with no charge correction. They're among the ten bands on either side of the last filled one, less those that spread over the cell. Without spin or spin–orbit coupling each holds two electrons. HSE06's solid reservoirs have r²SCAN+rVV10's cells, which are scaled to its own minimum unless they hold layers, chains or molecules. In a limit that is rich in one of the host's elements, the monolayer sets the other's, and no further compound is considered. A method in which the monolayer is unstable against its elements has no such limits. Heights count from the bent sheet, and nearest atoms are in Å from the defect's middle, with z along the normal. Moments are Hirshfeld's. A small v is a vacancy.", "notes": ["At the charge +2, r²SCAN+rVV10 didn't hold a further hole at the defect.", "In the screened hybrid the charge +1 is stable over less than 0.15 eV, which is within the method's error.", "In HSE06 the charge -2 is stable over less than 0.15 eV, which is within the method's error."], "host_values": {"lattice_constants_Å": {"HSE06": [3.15], "r²SCAN+rVV10": [3.172], "rev-vdW-DF2": [3.17]}, "bonds_in_HSE06_Å": {"Mo–S": [2.39]}, "band_gap_eV": {"HSE06": 2.22, "screened hybrid": 2.75, "r²SCAN+rVV10": 1.77, "rev-vdW-DF2": 1.73, "r²SCAN+rVV10 with spin–orbit coupling": 1.73, "G₀W₀ from r²SCAN, on HSE06's structure": 2.49}, "valence_band_from_the_vacuum_eV": {"HSE06": -6.38, "screened hybrid": -6.66, "r²SCAN+rVV10": -6.16, "rev-vdW-DF2": -6.16, "r²SCAN+rVV10 with spin–orbit coupling": -6.12}, "static_screening_length_in_r²SCAN+rVV10_Å": 42.2, "formation_energy_eV_per_formula_unit": {"HSE06": -2.92, "r²SCAN+rVV10": -2.78, "rev-vdW-DF2": -2.68}}, "formation_energy_when_neutral_eV": {"from N₂ gas and α-S": {"HSE06": 3.87, "r²SCAN+rVV10": 3.44, "rev-vdW-DF2": 3.4}, "on the two limits": "They are lower bounds, since a guest's own compounds with the host's elements may form first, which can raise them by several eV.", "Mo-rich, with N from N₂ gas": {"HSE06": 0.94, "r²SCAN+rVV10": 0.67, "rev-vdW-DF2": 0.72}, "S-rich, with N from N₂ gas": {"HSE06": 3.87, "r²SCAN+rVV10": 3.44, "rev-vdW-DF2": 3.4}}, "energy_to_part_it_into_its_two_neutral_defects_eV": {"HSE06": 0.67, "r²SCAN+rVV10": 0.34, "rev-vdW-DF2": 0.26}, "charge_with_the_Fermi_level_at_mid_gap": {"HSE06": "0", "screened hybrid": "0", "r²SCAN+rVV10": "0", "rev-vdW-DF2": "0"}, "charges_stable_within_the_gap": {"HSE06": [0, -1, -2], "screened hybrid": [1, 0, -1, -2]}, "charge_transition_levels": [{"transition": "(+1/0)", "from_the_vacuum_eV": {"HSE06": -6.62, "screened hybrid": -6.59}, "above_the_valence_band_eV": {"HSE06": -0.25, "screened hybrid": 0.07}, "below_the_conduction_band_eV": {"HSE06": 2.47, "screened hybrid": 2.68}}, {"transition": "(0/-1)", "from_the_vacuum_eV": {"HSE06": -4.49, "screened hybrid": -4.69, "r²SCAN+rVV10": -4.69, "rev-vdW-DF2": -4.74, "r²SCAN+rVV10 with spin–orbit coupling": -4.69}, "above_the_valence_band_eV": {"HSE06": 1.88, "screened hybrid": 1.96, "r²SCAN+rVV10": 1.47, "rev-vdW-DF2": 1.42, "r²SCAN+rVV10 with spin–orbit coupling": 1.43}, "below_the_conduction_band_eV": {"HSE06": 0.34, "screened hybrid": 0.79, "r²SCAN+rVV10": 0.3, "rev-vdW-DF2": 0.31, "r²SCAN+rVV10 with spin–orbit coupling": 0.29}}, {"transition": "(-1/-2)", "from_the_vacuum_eV": {"HSE06": -4.18, "screened hybrid": -4.22, "r²SCAN+rVV10": -4.25, "rev-vdW-DF2": -4.36, "r²SCAN+rVV10 with spin–orbit coupling": -4.25}, "above_the_valence_band_eV": {"HSE06": 2.2, "screened hybrid": 2.44, "r²SCAN+rVV10": 1.91, "rev-vdW-DF2": 1.8, "r²SCAN+rVV10 with spin–orbit coupling": 1.87}, "below_the_conduction_band_eV": {"HSE06": 0.03, "screened hybrid": 0.31, "r²SCAN+rVV10": -0.14, "rev-vdW-DF2": -0.07, "r²SCAN+rVV10 with spin–orbit coupling": -0.15}}], "agreement_of_the_methods": "HSE06, r²SCAN+rVV10 and rev-vdW-DF2 agree on the sign of the formation energy from the elements, and span 0.47 eV, or 12% of the largest. HSE06, screened hybrid, r²SCAN+rVV10 and rev-vdW-DF2 agree on its charge at mid-gap. From the vacuum, the 2 functionals' (+1/0) levels span 0.03 eV, or 1% of HSE06's gap. From the vacuum, the 4 functionals' (0/-1) levels span 0.25 eV, or 11% of HSE06's gap. From the vacuum, the 4 functionals' (-1/-2) levels span 0.18 eV, or 8% of HSE06's gap.", "states": [{"charge": 1, "method": "HSE06", "net_spin_μB": 1, "structure": "One N lies 0.80 Å inwards from a site of S, with 1 N at 1.49 Å and 3 Mo at 2.02 Å. One N lies 0.80 Å inwards from a site of S, with 1 N at 1.49 Å and 3 Mo at 2.02 Å. The two sites are 3.10 Å apart, one above the other. The N and the other N are 1.50 Å apart.", "largest_moments_μB": ["Mo 0.20", "Mo 0.20", "Mo 0.16"], "Bader_charges_e": ["N -0.87", "N -0.87"], "one_electron_levels_in_the_gap_eV": {"HSE06": ["1.76: up, empty, 74% on Mo, 23% on S", "0.29: down, empty, 66% on Mo, 30% on S", "2.01: down, empty, 77% on Mo, 21% on S"]}, "charge_correction_eV": 0.74, "nearest_atoms": ["N 0.00 0.00 0.75", "N 0.00 0.00 -0.75", "Mo 0.04 -1.87 0.00", "Mo -1.60 0.97 0.00", "Mo 1.63 0.94 0.00", "S -3.13 0.02 1.56", "S -3.13 0.02 -1.56", "S -1.55 -2.72 1.56", "S -1.55 -2.72 -1.56", "S 3.15 0.02 1.57", "S 3.15 0.03 -1.57", "S 1.59 2.71 1.57", "S 1.60 2.71 -1.57", "S -1.58 2.73 1.57", "S 1.58 -2.73 1.57", "S 1.58 -2.73 -1.57", "S -1.58 2.73 -1.57", "Mo 3.13 -1.79 0.00", "Mo 0.01 3.60 0.00", "Mo -3.14 -1.81 0.00"]}, {"charge": 0, "method": "HSE06", "net_spin_μB": 0, "structure": "One N lies 0.80 Å inwards from a site of S, with 1 N at 1.49 Å and 3 Mo at 2.01 Å. One N lies 0.80 Å inwards from a site of S, with 1 N at 1.49 Å and 3 Mo at 2.02 Å. The two sites are 3.10 Å apart, one above the other. The N and the other N are 1.50 Å apart.", "Bader_charges_e": ["N -0.87", "N -0.87"], "one_electron_levels_in_the_gap_eV": {"HSE06": ["2.05: empty, 78% on Mo, 21% on S"], "r²SCAN+rVV10 with spin–orbit coupling": []}, "nearest_atoms": ["N 0.00 0.00 0.75", "N 0.00 0.00 -0.75", "Mo 0.00 -1.87 0.00", "Mo -1.62 0.94 0.00", "Mo 1.62 0.94 0.00", "S -1.59 2.71 1.57", "S -1.59 2.71 -1.57", "S 1.56 -2.73 1.57", "S 1.55 -2.73 -1.57", "S 3.14 0.02 1.57", "S 3.14 0.02 -1.57", "S 1.58 2.71 1.57", "S 1.58 2.71 -1.57", "S -3.14 0.02 1.57", "S -3.14 0.02 -1.57", "S -1.56 -2.73 1.57", "S -1.56 -2.73 -1.57", "Mo 3.12 -1.80 0.00", "Mo 0.00 3.60 0.00", "Mo -3.12 -1.80 0.00"], "next_states_found": [{"higher_by_eV": {"HSE06": 0.92}, "net_spin_μB": 2, "structure": "One N lies 0.47 Å inwards from a site of S, with 3 Mo at 2.02 Å. One N lies 0.47 Å inwards from a site of S, with 3 Mo at 2.02 Å. The two sites are 3.10 Å apart, one above the other. The N and the other N are 2.16 Å apart."}]}, {"charge": -1, "method": "HSE06", "net_spin_μB": 1, "structure": "One N lies 0.47 Å inwards from a site of S, with 3 Mo at 2.02 Å. One N lies 0.47 Å inwards from a site of S, with 3 Mo at 2.02 Å. The two sites are 3.10 Å apart, one above the other. The N and the other N are 2.16 Å apart.", "largest_moments_μB": ["N 0.45", "N 0.45"], "Bader_charges_e": ["N -1.03", "N -1.03"], "one_electron_levels_in_the_gap_eV": {"HSE06": ["0.21: up, filled, 58% on Mo, 36% on S, 6% on N", "0.47: down, filled, 54% on Mo, 33% on S, 13% on N", "2.06: down, empty, 65% on N, 19% on Mo, 16% on S"], "r²SCAN+rVV10 with spin–orbit coupling": ["0.23: filled", "0.41: filled", "1.30: empty"]}, "charge_correction_eV": 0.78, "nearest_atoms": ["N 0.00 0.00 1.08", "N 0.00 0.00 -1.08", "Mo 0.00 -1.71 0.00", "Mo -1.48 0.85 0.00", "Mo 1.48 0.85 0.00", "S -1.56 2.68 1.55", "S -1.56 2.68 -1.55", "S 1.54 -2.69 1.55", "S 1.54 -2.69 -1.55", "S 3.10 0.01 1.55", "S 3.10 0.01 -1.55", "S 1.56 2.68 1.55", "S 1.56 2.68 -1.55", "S -3.10 0.01 1.55", "S -3.10 0.01 -1.55", "S -1.54 -2.69 1.55", "S -1.54 -2.69 -1.55"], "next_states_found": [{"higher_by_eV": {"HSE06": 0.32}, "net_spin_μB": 1, "structure": "One N lies 0.82 Å inwards from a site of S, with 1 N at 1.46 Å and 3 Mo at 2.02 Å. One N lies 0.82 Å inwards from a site of S, with 1 N at 1.46 Å and 3 Mo at 2.02 Å. The two sites are 3.10 Å apart, one above the other. The N and the other N are 1.46 Å apart."}]}, {"charge": -2, "method": "HSE06", "net_spin_μB": 0, "structure": "One N lies 0.35 Å inwards from a site of S, with 3 Mo at 2.02 Å. One N lies 0.35 Å inwards from a site of S, with 3 Mo at 2.02 Å. The two sites are 3.10 Å apart, one above the other. The N and the other N are 2.40 Å apart.", "Bader_charges_e": ["N -1.14", "N -1.14"], "one_electron_levels_in_the_gap_eV": {"HSE06": ["0.25: filled, 66% on N, 23% on S, 11% on Mo", "0.56: filled, 55% on Mo, 34% on S, 10% on N"], "r²SCAN+rVV10 with spin–orbit coupling": ["0.06 (×2): filled", "0.39 (×2): filled", "0.55 (×2): filled"]}, "charge_correction_eV": 3.13, "nearest_atoms": ["N 0.00 0.00 1.20", "N 0.00 0.00 -1.20", "Mo 0.00 -1.63 0.00", "Mo 1.41 0.81 0.00", "Mo -1.41 0.81 0.00", "S 3.08 0.00 1.55", "S 1.54 2.67 1.55", "S -3.08 0.00 -1.55", "S -1.54 -2.67 -1.55", "S -1.54 2.67 1.55", "S -1.54 2.67 -1.55", "S 1.54 -2.67 1.55", "S 1.54 -2.67 -1.55", "S 3.08 0.00 -1.55", "S 1.54 2.67 -1.55", "S -3.08 0.00 1.55", "S -1.54 -2.67 1.55"]}], "lowest_neutral_shapes_of_the_search": [{"method": "r²SCAN+rVV10, roughly, in the small cell", "above_the_lowest_eV": 0.0, "net_spin_μB": 0, "structure": "One N lies 0.80 Å inwards from a site of S, with 1 N at 1.52 Å and 3 Mo at 2.03 Å. One N lies 0.80 Å inwards from a site of S, with 1 N at 1.52 Å and 3 Mo at 2.03 Å. The two sites are 3.12 Å apart, one above the other. The N and the other N are 1.52 Å apart."}, {"method": "r²SCAN+rVV10, roughly, in the small cell", "above_the_lowest_eV": 1.04, "net_spin_μB": 0, "structure": "One N lies 0.37 Å inwards from a site of S, with 3 Mo at 2.02 Å. One N lies 0.37 Å inwards from a site of S, with 3 Mo at 2.02 Å. The two sites are 3.12 Å apart, one above the other. The N and the other N are 2.38 Å apart."}], "run_times": ["r²SCAN+rVV10 single point in our DFT code (48 atoms): 16 s on 4 vCPUs (AMD EPYC).", "r²SCAN+rVV10 rough relaxations of the search, up to eight in turn, in our DFT code, 14 runs (48 atoms): 30 to 1,538 s each on 4 vCPUs (AMD EPYC, Intel Xeon).", "relaxations with a learned potential, and not DFT (48 atoms): 4 s on one shared H100.", "relaxations with the learned potential PET-MAD, and not DFT (48 atoms): 98 s on 16 vCPUs (AMD EPYC).", "r²SCAN+rVV10 single point in our DFT code, 5 runs (108 atoms): 28 to 160 s each on 16 vCPUs (AMD EPYC, Intel Xeon).", "r²SCAN+rVV10 relaxation in our DFT code, 9 runs (108 atoms): 38 to 202 s each on 16 vCPUs (AMD EPYC, Intel Xeon).", "HSE06 single point in our DFT code (108 atoms): 13 s on one H200.", "HSE06 relaxation in our DFT code, 8 runs (108 atoms): 12 to 49 s each on one H100.", "HSE06 search for a lower electronic state in our DFT code, 4 runs (108 atoms): 36 to 47 s each on one H100.", "screened hybrid single point in our DFT code (108 atoms): 24 s on one H200.", "screened hybrid single point with a search for a lower electronic state in our DFT code, 4 runs (108 atoms): 47 to 135 s each on one H100.", "rev-vdW-DF2 single point in our DFT code (108 atoms): 30 s on 16 vCPUs (AMD EPYC).", "rev-vdW-DF2 relaxation with a search for a lower electronic state in our DFT code, 4 runs (108 atoms): 140 to 466 s each on 16 vCPUs (Intel Xeon).", "r²SCAN+rVV10 search for a lower electronic state in our DFT code, 3 runs (108 atoms): 223 to 414 s each on 16 vCPUs (AMD EPYC, Intel Xeon).", "r²SCAN+rVV10 spin–orbit single point in our DFT code (108 atoms): 11 s on one H200.", "r²SCAN+rVV10 spin–orbit single point with a search for a lower electronic state in our DFT code, 3 runs (108 atoms): 18 to 26 s each on one H100."]}